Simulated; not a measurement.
{"material": "amorphous SiO₂/largely crystalline HfO₂ with an oxide layer of 75% Ta and 25% Ga", "family": "dipole layers between amorphous silica and largely crystalline hafnia", "design": {"dopant": "Ga", "codopant": "Ta", "share": 75}, "added_cations_1e14_per_cm2": {"Ga": 1.81, "Ta": 5.44}, "method": "Learned potentials made this structure. NEP89 quenched the two films, and PET-MAD relaxed them, and then, with every mass set to 25 u, melted the middle of the stack at 5000 K, held it at 3200 K for 4.5 ps, cooled it to 1400 K in 9 ps and then to 100 K, and relaxed it. r²SCAN at 500 eV (PAW, Γ point, dipole correction) then relaxed it for up to 12 steps, towards 0.12 eV/Å. Atoms tagged 0 stayed where the potentials put them, and those tagged 2 moved as one body. The undoped stacks' and crystalline oxides' values were calculated beforehand in the DFT code, with the same PAW files. A threshold shift is the vacuum step of a blank, which is the same stack with a layer of HfO₂, less this stack's.", "check_against_measurements": "This method missed its check: for six elements, differences between mean shifts were 0.32 V off, where 0.25 was allowed and predicting no change gives 0.44. That supports a large change's direction, and not its size. The other quantities are unchecked. No measured shift was compared for Ga.", "limits": "There is no silicon channel, gate metal or fixed charge, and the layer was put at the interface by hand. The potentials have no explicit long-range electrostatics. PET-MAD's energies favour large dipoles more than r²SCAN's do, so it probably exaggerates differences between layers. The slab's free faces can set its gap. The melt's height is fixed by an assumed volume for each oxide, which the added thickness mostly repeats.", "note": "This is one small glass. Its step scatters from glass to glass by 0.6 to 1.2 V, depending on the layer, so only the mean of many is a prediction. A state's shares are as the DFT code divides it among the atoms, and another division would give other shares.", "zero_of_the_shifts": "The blank only adds HfO₂ to HfO₂, which should shift nothing, yet its vacuum step lies 0.26 ± 0.05 V from that of the stack with no layer, for an unknown cause. So the zero of these shifts is unsure by about that much, and those from the blank were mostly more negative than the measured ones. This layer's mean shift is negative from the blank and positive from the stack with no layer, so the calculation doesn't show which way it moves a threshold.", "threshold_shift_of_all_cells_V": {"mean": -0.124, "standard_error": 0.075, "cells": 127, "mean_from_the_stack_with_no_layer": 0.145}, "r2SCAN": {"vacuum_step_hafnia_less_silica_eV": -1.699, "slab_gap_eV": 3.916, "highest_filled_state_shares": {"Si": 0.0, "O": 0.94, "Hf": 0.03, "Ta": 0.02, "Ga": 0.0}, "lowest_empty_state_shares": {"Si": 0.0, "O": 0.35, "Hf": 0.05, "Ta": 0.59, "Ga": 0.0}, "threshold_shift_V": 0.098, "largest_force_left_eV_per_angstrom": 0.095, "dopants": {"Ga": {"effective_coordination_number": 3.92, "oxygen_bond_angstrom": 1.854, "share_of_its_oxygens_on_Si": 0.29, "share_of_its_oxygens_on_Hf": 0.57}, "Ta": {"effective_coordination_number": 5.52, "oxygen_bond_angstrom": 1.966, "share_of_its_oxygens_on_Si": 0.14, "share_of_its_oxygens_on_Hf": 0.64}}, "Si_O_Si_bridges": 45, "oxygens_on_one_Si": 6, "O_O_bonds": 0}, "structure_from_the_learned_potentials": {"cell_angstrom": [10.5, 10.5, 29.0], "elements": "Si Si Si Si O Si O O O O O O O O Si O Si O O O O Si Si O Si O Si Si O Si O Si O O Si O O Si Si O Si O O O Si O Si O O O O O O O O Si O O O Si O O O O O O Si O O O Si O O O O Hf Hf Hf O O Hf O Hf O Hf O O Hf O O Hf Hf O O Hf Hf O O Hf Hf O O O O Hf O O Hf O Hf O O Hf O O O O O O O Hf O O O O Hf Hf O O O O O Hf Hf O O O O O O O O Hf Hf Ta O O O Ta Ga Ga O O O O O O O O Ta O Ta O O Ta Ta O O O O", "tags": "10110101010010101001100110010000001010010001110011011111001011010101111012222222211112211112212111111122111221212121221211121121221112221212222211111111111111111111111111", "positions_angstrom": [[5.337, 9.792, 11.435], [0.029, 0.477, 6.005], [3.976, 1.688, 11.291], [1.401, 1.047, 9.672], [0.359, 4.674, 5.366], [9.294, 2.44, 10.818], [9.82, 3.483, 7.388], [8.532, 1.127, 11.407], [0.684, 6.24, 7.576], [6.9, 9.487, 11.655], [0.181, 1.954, 5.354], [3.672, 9.9, 7.657], [10.295, 7.548, 9.912], [10.15, 7.222, 5.377], [4.398, 3.892, 9.313], [7.643, 7.976, 5.455], [10.329, 6.184, 8.984], [6.54, 6.491, 7.253], [8.519, 3.264, 5.085], [5.053, 10.187, 9.873], [1.546, 8.699, 11.76], [5.299, 6.483, 8.265], [2.772, 0.63, 7.056], [3.374, 2.554, 12.49], [8.329, 10.046, 11.118], [7.267, 3.893, 7.307], [9.726, 9.904, 8.526], [1.952, 5.074, 10.885], [4.418, 3.445, 7.756], [9.18, 8.419, 5.882], [9.658, 9.838, 5.206], [4.358, 3.107, 6.186], [4.987, 6.878, 5.174], [2.139, 1.494, 8.284], [8.706, 3.699, 13.529], [1.559, 10.446, 6.214], [4.311, 8.582, 11.866], [0.732, 6.16, 5.946], [6.57, 6.749, 5.665], [5.327, 7.972, 8.831], [3.713, 6.039, 5.837], [9.44, 8.628, 7.501], [3.912, 6.239, 7.441], [4.832, 2.616, 10.245], [4.24, 9.155, 8.939], [2.762, 6.449, 11.218], [8.556, 4.02, 8.262], [9.779, 0.637, 7.45], [4.93, 0.678, 12.14], [0.03, 6.754, 12.456], [2.232, 6.563, 5.444], [0.295, 2.07, 10.281], [5.324, 5.262, 9.364], [9.466, 9.156, 11.829], [8.454, 3.122, 9.604], [0.071, 8.021, 11.494], [7.074, 5.351, 5.014], [8.817, 5.601, 8.585], [9.346, 3.464, 12.066], [9.993, 3.36, 5.777], [0.596, 5.168, 10.003], [2.667, 0.914, 10.677], [3.708, 4.437, 5.489], [0.602, 10.138, 9.383], [3.584, 1.677, 6.097], [1.655, 4.418, 12.355], [7.146, 3.866, 5.683], [2.933, 4.212, 9.923], [2.948, 8.502, 9.631], [8.449, 9.916, 9.503], [2.908, 8.055, 11.182], [5.812, 2.971, 5.452], [2.373, 5.453, 18.036], [0.735, 6.68, 23.933], [7.738, 6.68, 23.926], [4.238, 0.061, 22.455], [5.987, 2.726, 23.556], [7.738, 0.063, 22.457], [5.988, 4.196, 22.163], [9.49, 6.724, 21.97], [9.487, 2.725, 23.562], [2.445, 0.274, 18.64], [4.122, 9.39, 18.673], [7.737, 0.8, 20.287], [8.761, 5.91, 16.258], [5.989, 6.724, 21.97], [9.488, 4.196, 22.172], [4.432, 4.118, 18.464], [9.419, 5.749, 18.281], [4.11, 5.495, 20.209], [8.042, 9.378, 17.99], [7.738, 5.311, 22.453], [7.734, 3.873, 23.983], [0.709, 5.565, 20.183], [0.738, 5.313, 22.458], [5.837, 0.906, 16.456], [2.599, 2.697, 17.965], [5.375, 7.863, 17.924], [0.382, 4.321, 18.443], [2.494, 1.81, 19.926], [9.628, 0.111, 18.515], [4.258, 2.808, 20.102], [2.484, 1.476, 21.973], [2.486, 9.449, 22.172], [9.601, 1.572, 19.88], [0.751, 0.296, 20.336], [5.99, 5.289, 18.477], [0.736, 0.063, 22.458], [5.989, 1.473, 21.973], [6.014, 6.745, 19.785], [2.484, 6.727, 21.975], [0.78, 2.88, 19.915], [4.238, 5.312, 22.454], [4.007, 7.23, 15.716], [4.239, 6.678, 23.928], [6.056, 10.331, 18.391], [9.487, 9.448, 22.167], [4.238, 3.871, 23.981], [4.288, 0.239, 20.293], [5.988, 9.445, 22.166], [5.863, 1.428, 19.794], [7.652, 8.209, 19.599], [7.764, 5.78, 20.423], [0.737, 1.43, 23.933], [10.204, 6.992, 15.577], [9.403, 6.982, 19.851], [2.487, 2.725, 23.558], [6.629, 6.122, 15.28], [7.736, 9.122, 23.983], [0.734, 9.123, 23.984], [6.026, 9.49, 15.6], [9.124, 2.98, 18.537], [2.469, 6.825, 19.805], [2.486, 7.975, 23.56], [4.238, 9.12, 23.982], [0.738, 3.873, 23.986], [10.164, 4.272, 16.534], [7.738, 1.43, 23.932], [4.224, 8.031, 20.127], [4.237, 1.429, 23.927], [2.488, 4.198, 22.169], [9.487, 1.476, 21.976], [5.988, 7.974, 23.556], [9.486, 7.974, 23.556], [5.795, 7.708, 16.071], [7.086, 3.888, 13.493], [0.293, 1.864, 16.812], [7.914, 0.933, 16.741], [0.797, 9.452, 18.642], [3.004, 5.796, 16.244], [0.311, 6.126, 14.114], [1.196, 10.041, 16.748], [7.588, 3.938, 16.233], [0.784, 8.123, 20.136], [4.4, 4.512, 16.424], [9.114, 2.472, 14.543], [9.829, 8.284, 18.17], [9.255, 5.06, 14.207], [7.737, 7.773, 16.796], [9.072, 2.537, 16.464], [1.893, 5.279, 14.819], [5.973, 4.172, 15.03], [4.41, 4.57, 13.879], [5.65, 2.4, 18.025], [2.144, 1.21, 16.681], [2.765, 3.716, 13.79], [5.602, 2.332, 15.155], [2.381, 2.326, 15.075], [2.434, 8.248, 18.28], [3.908, 0.329, 16.673]]}, "structure_after_r2SCAN": {"cell_angstrom": [10.5, 10.5, 29.0], "elements": "Si Si Si Si O Si O O O O O O O O Si O Si O O O O Si Si O Si O Si Si O Si O Si O O Si O O Si Si O Si O O O Si O Si O O O O O O O O Si O O O Si O O O O O O Si O O O Si O O O O Hf Hf Hf O O Hf O Hf O Hf O O Hf O O Hf Hf O O Hf Hf O O Hf Hf O O O O Hf O O Hf O Hf O O Hf O O O O O O O Hf O O O O Hf Hf O O O O O Hf Hf O O O O O O O O Hf Hf Ta O O O Ta Ga Ga O O O O O O O O Ta O Ta O O Ta Ta O O O O", "tags": "10110101010010101001100110010000001010010001110011011111001011010101111012222222211112211112212111111122111221212121221211121121221112221212222211111111111111111111111111", "positions_angstrom": [[5.28, 9.844, 11.436], [0.029, 0.477, 6.005], [3.926, 1.788, 11.354], [1.366, 1.119, 9.683], [0.359, 4.674, 5.366], [9.234, 2.494, 10.82], [9.82, 3.483, 7.388], [8.516, 1.161, 11.412], [0.684, 6.24, 7.576], [6.853, 9.56, 11.646], [0.181, 1.954, 5.354], [3.672, 9.9, 7.657], [10.282, 7.611, 9.842], [10.15, 7.222, 5.377], [4.393, 3.91, 9.304], [7.643, 7.976, 5.455], [10.304, 6.222, 8.952], [6.54, 6.491, 7.253], [8.519, 3.264, 5.085], [5.002, 10.21, 9.876], [1.508, 8.725, 11.735], [5.299, 6.483, 8.265], [2.772, 0.63, 7.056], [3.423, 2.703, 12.568], [8.289, 10.09, 11.096], [7.267, 3.893, 7.307], [9.726, 9.904, 8.526], [1.922, 5.111, 10.803], [4.418, 3.445, 7.756], [9.18, 8.419, 5.882], [9.658, 9.838, 5.206], [4.358, 3.107, 6.186], [4.987, 6.878, 5.174], [2.139, 1.494, 8.284], [8.432, 3.941, 13.416], [1.559, 10.446, 6.214], [4.269, 8.616, 11.868], [0.732, 6.16, 5.946], [6.57, 6.749, 5.665], [5.313, 7.972, 8.842], [3.713, 6.039, 5.837], [9.44, 8.628, 7.501], [3.912, 6.239, 7.441], [4.801, 2.662, 10.279], [4.227, 9.155, 8.94], [2.732, 6.464, 11.201], [8.556, 4.02, 8.262], [9.779, 0.637, 7.45], [4.851, 0.716, 12.157], [-0.034, 6.775, 12.338], [2.232, 6.563, 5.444], [0.245, 2.148, 10.282], [5.33, 5.267, 9.365], [9.423, 9.185, 11.796], [8.393, 3.114, 9.581], [0.033, 8.07, 11.428], [7.074, 5.351, 5.014], [8.817, 5.601, 8.585], [9.16, 3.579, 12.02], [9.993, 3.36, 5.777], [0.559, 5.204, 9.96], [2.596, 1.052, 10.743], [3.708, 4.437, 5.489], [0.575, 10.195, 9.418], [3.584, 1.677, 6.097], [1.543, 4.405, 12.231], [7.146, 3.866, 5.683], [2.906, 4.248, 9.858], [2.926, 8.514, 9.626], [8.427, 9.944, 9.484], [2.875, 8.073, 11.177], [5.812, 2.971, 5.452], [2.01, 5.855, 17.893], [0.322, 7.193, 23.805], [7.326, 7.193, 23.798], [3.825, 0.574, 22.327], [5.574, 3.239, 23.428], [7.325, 0.576, 22.329], [5.574, 4.709, 22.035], [9.077, 7.238, 21.842], [9.074, 3.238, 23.434], [2.014, 0.687, 18.538], [3.715, 9.846, 18.536], [7.329, 1.279, 20.188], [8.391, 6.284, 16.119], [5.576, 7.237, 21.842], [9.075, 4.71, 22.044], [4.041, 4.551, 18.316], [9.024, 6.175, 18.146], [3.711, 5.965, 20.078], [7.629, 9.787, 17.831], [7.325, 5.824, 22.324], [7.321, 4.386, 23.855], [0.308, 6.032, 20.047], [0.325, 5.826, 22.33], [5.442, 1.326, 16.348], [2.283, 3.085, 17.831], [5.012, 8.332, 17.791], [-0.006, 4.762, 18.313], [2.116, 2.263, 19.786], [9.186, 0.518, 18.433], [3.873, 3.285, 19.975], [2.071, 1.99, 21.845], [2.074, 9.962, 22.044], [9.192, 2.022, 19.755], [0.34, 0.762, 20.213], [5.568, 5.767, 18.312], [0.323, 0.576, 22.33], [5.576, 1.986, 21.844], [5.603, 7.209, 19.641], [2.071, 7.241, 21.846], [0.392, 3.326, 19.757], [3.825, 5.825, 22.326], [3.657, 7.61, 15.6], [3.826, 7.191, 23.8], [5.667, 10.781, 18.298], [9.074, 9.961, 22.038], [3.825, 4.384, 23.853], [3.864, 0.726, 20.153], [5.575, 9.959, 22.038], [5.466, 1.884, 19.667], [7.244, 8.658, 19.456], [7.35, 6.244, 20.285], [0.324, 1.944, 23.805], [9.87, 7.301, 15.421], [8.986, 7.424, 19.703], [2.074, 3.238, 23.43], [6.276, 6.491, 15.145], [7.323, 9.635, 23.855], [0.321, 9.636, 23.856], [5.685, 9.889, 15.504], [8.688, 3.422, 18.429], [2.079, 7.271, 19.67], [2.073, 8.489, 23.432], [3.825, 9.633, 23.854], [0.325, 4.386, 23.858], [9.801, 4.667, 16.416], [7.325, 1.944, 23.804], [3.828, 8.495, 19.994], [3.824, 1.942, 23.799], [2.075, 4.711, 22.041], [9.074, 1.99, 21.848], [5.575, 8.487, 23.428], [9.074, 8.488, 23.428], [5.443, 8.102, 15.949], [6.808, 4.132, 13.364], [-0.058, 2.304, 16.828], [7.515, 1.32, 16.633], [0.372, 9.883, 18.551], [2.668, 6.156, 16.089], [0.03, 6.314, 14.059], [0.782, 10.44, 16.636], [7.258, 4.317, 16.1], [0.374, 8.582, 20.024], [4.041, 4.87, 16.253], [8.797, 2.765, 14.499], [9.421, 8.705, 18.031], [8.928, 5.341, 14.051], [7.366, 8.13, 16.675], [8.699, 2.909, 16.4], [1.63, 5.504, 14.684], [5.675, 4.56, 14.849], [4.171, 4.988, 13.678], [5.269, 2.838, 17.893], [1.758, 1.575, 16.582], [2.62, 3.934, 13.706], [5.173, 2.742, 15.046], [2.037, 2.572, 14.956], [2.03, 8.677, 18.17], [3.547, 0.684, 16.619]]}, "run_times": ["melt and quench of 2 cells with the learned potential PET-MAD, 64 runs (170 atoms): 2,412 to 5,219 s each on 4 vCPUs (AMD EPYC, Intel Xeon).", "r²SCAN relaxation, 128 runs (170 atoms): 120 to 754 s each on 16 vCPUs (AMD EPYC, Intel Xeon).", "HSE06 single point, 4 runs (170 atoms): 473 to 785 s each on 16 vCPUs (AMD EPYC, Intel Xeon)."]}